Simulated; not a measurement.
{"property": "formation energy and charge levels of a defect in a 2D semiconductor or insulator", "host": "monolayer PtS₂ (1T)", "formula": "PtS2", "defect": "Ir on a site of Pt beside an adatom of H", "symbol": "Ir_Pt–H_ad", "series": ["Atoms on a site of Pt, beside an adatom of H, in monolayer PtS₂, with what is put in changing", "Monolayers with Ir on the site of a cation beside H as an adatom, with the host changing"], "method": "Plane-wave PAW DFT in our DFT code, on a free-standing monolayer that repeats only in its plane, with no symmetry and no vibrations. r²SCAN+rVV10 made 104 rough relaxations in a cell of 36 sites at one k-point, from different sites, remade bonds, random moves and net spins, and from the lowest neutral shapes among 120 relaxations in a learned potential. The search had no starts from the learned potential PET-MAD. In 3,051 other cases its starts gave a neutral form over 0.1 eV (4% of a typical gap) below the other first starts' in 1.0%, and such a form of another defect in 2.4%. That test covered only neutral states. r²SCAN+rVV10 relaxed the lowest few at each charge in the main cell of 75 sites at Γ, and HSE06, which has no dispersion here, relaxed the lowest few of those, and each charge's shape at the next. r²SCAN+rVV10 also tried HSE06's lowest. rev-vdW-DF2 relaxed only r²SCAN+rVV10's lowest, or failing that HSE06's. Each of these three functionals has its own lattice, which is held. Forces were brought under 0.025 eV/Å. The charges from −2 to +2 were tried. The screened hybrid is a single point on HSE06's structure. It is r²SCAN with a share of exact exchange that follows the sheet's calculated screening, from 7% at short range to 100% at long range. Spin–orbit coupling is only in the values that name it, which are single points with any moment along the normal. Each listed charge's lowest state in the main cell was tested by our DFT code's search for lower electronic states. A charged cell is corrected to a lone defect by our own form of the dielectric-slab correction (after Komsa and others, Phys. Rev. X 4, 031044), with r²SCAN+rVV10's static polarisabilities and the far atoms' potentials.", "lab_check_and_known_error": "This kind missed its lab check for levels, sites and ionisation energies, and passed it for the type of doping. The levels were measured by tunnelling in Mo and W dichalcogenides on substrates, while these sheets are free, and are themselves uncertain by 0.1 to 0.35 eV. With spin–orbit shifts added, HSE06's one-electron levels missed 21 measured depths by 0.30 eV on average (14% of the gap, against a mark of 10%), mostly by being shallower, and ordered 87% of clearly different pairs rightly. Its charge transition levels missed 12 by 0.29 eV (15%), the screened hybrid's by 0.27 (14%), and both ordered only 55% rightly. HSE06 had the measured type of doping in 24 of 26 cases, and the site, shape or spin in 10 of 14, some of them measured on thicker crystals, and two hosts' ionisation energies missed by 3% on average. Before doubtful measurements were set aside those were 25 of 29, 10 of 15 and, for three hosts, 6%. No formation energy was checked against a measurement. In r²SCAN+rVV10, and mostly in Mo and W dichalcogenides, a cell about twice as large moved formation energies and levels by 0.02 eV on average (under 1% of the mean energy or gap), though a shallow carrier's can move by 0.2. In that functional VASP repeated 49 formation energies to 0.02 eV on average (0.7% of their mean size), and 99 levels to under 0.01 eV (0.3% of the gap). In 59 cases from across this kind, a search with three times the starts found an HSE06 state that was over 0.1 eV lower (4% of a typical gap) at 10 of 195 charges, by up to 0.85 eV, though at none in a Mo or W dichalcogenide.", "definitions": "A defect counts as named while its guests stay near their sites and no other atom leaves its own by most of a bond. Other defects of the same atoms, such as swaps, weren't searched in full. Charge transition levels are thermodynamic, between the lowest shapes and spins found at each charge, and include the weakly screened energy of charging a sheet in vacuum. Of the band gaps, only the screened hybrid's and G₀W₀'s have that energy too, so a level just beyond another method's edge (a negative depth) can be inside a free sheet's gap. The screened hybrid's depths can be a few tenths of an eV too large, as its gap is mostly wider than G₀W₀'s and lacks spin–orbit coupling. A substrate or a dielectric would narrow the gap, and make donors and acceptors shallower. A carrier spreads over the cell if its mean weight on the outer half of the atoms is over 60% of that on all. A charge that is only such a carrier isn't counted, and a method that doesn't hold a charge has no value for its levels. A defect that is positive at mid-gap acts as a donor, and one that is negative as an acceptor, while a neutral one may still be a deep trap. There two charges are given where a level lies within 0.1 eV, and a neutral defect's spread carrier counts as given up. The screening length is 2π times the in-plane polarisability. One-electron levels are Kohn–Sham eigenvalues above that method's valence band, aligned by the far atoms with no charge correction. They're among the ten bands on either side of the last filled one, less those that spread over the cell. Without spin or spin–orbit coupling each holds two electrons. HSE06's solid reservoirs have r²SCAN+rVV10's cells, which are scaled to its own minimum unless they hold layers, chains or molecules. In a limit that is rich in one of the host's elements, the monolayer sets the other's, and no further compound is considered. A method in which the monolayer is unstable against its elements has no such limits. Heights count from the bent sheet, and nearest atoms are in Å from the defect's middle, with z along the normal. Moments are Hirshfeld's. A small v is a vacancy.", "notes": ["HSE06 suits metals poorly, so its formation energies that rest on metallic Pt are less sure, though the levels don't rest on that. In HSE06, r²SCAN+rVV10 and rev-vdW-DF2 that metal has a cohesion of about 4.9, 6.1 and 5.9 eV an atom.", "HSE06 suits metals poorly, so its formation energies that rest on metallic Ir are less sure, though the levels don't rest on that. In HSE06, r²SCAN+rVV10 and rev-vdW-DF2 that metal has a cohesion of about 6.4, 7.6 and 7.7 eV an atom.", "In HSE06 the level to the charge +2 lies well inside the valence band, and isn't listed.", "In HSE06 the level to the charge -2 lies well inside the conduction band, and isn't listed.", "In HSE06 the charge +1 is stable over less than 0.15 eV, which is within the method's error."], "host_values": {"lattice_constants_Å": {"HSE06": [3.525], "r²SCAN+rVV10": [3.524], "rev-vdW-DF2": [3.551]}, "bonds_in_HSE06_Å": {"Pt–S": [2.38]}, "band_gap_eV": {"HSE06": 2.69, "screened hybrid": 3.16, "r²SCAN+rVV10": 2.06, "rev-vdW-DF2": 1.76, "r²SCAN+rVV10 with spin–orbit coupling": 2.02, "G₀W₀ from r²SCAN, on HSE06's structure": 3.03}, "valence_band_from_the_vacuum_eV": {"HSE06": -7.02, "screened hybrid": -7.26, "r²SCAN+rVV10": -6.68, "rev-vdW-DF2": -6.56, "r²SCAN+rVV10 with spin–orbit coupling": -6.6}, "static_screening_length_in_r²SCAN+rVV10_Å": 37.1, "carriers_trapped_by_the_perfect_sheet": {"about": "In the same cells and methods, the sheet with no defect was searched for a pair of holes or of electrons that traps itself, from joined atoms and broken bonds, and in HSE06 for a single carrier, from a few distortions. A positive depth means that they are lower trapped than in the band, and a negative one that the state is metastable. No barrier to trapping was calculated, and none of this was checked against a measurement.", "states": [{"carriers": "an electron", "structure_in_HSE06": "No bond is made or broken. The largest moment is 0.37 μB, on Pt.", "transition": "(0/-1)", "below_the_conduction_band_eV": {"HSE06": -0.29, "screened hybrid": 0.0}}, {"carriers": "a hole", "structure_in_HSE06": "No bond is made or broken. The largest moment is 0.27 μB, on S.", "transition": "(+1/0)", "above_the_valence_band_eV": {"HSE06": -0.38}}]}, "formation_energy_eV_per_formula_unit": {"HSE06": -1.43, "r²SCAN+rVV10": -1.1, "rev-vdW-DF2": -0.99}}, "formation_energy_when_neutral_eV": {"from fcc Ir, H₂ gas and fcc Pt": {"HSE06": 0.05, "r²SCAN+rVV10": 0.28, "rev-vdW-DF2": 0.38}, "on the two limits": "They are lower bounds, since a guest's own compounds with the host's elements may form first, which can raise them by several eV.", "Pt-rich, with Ir from fcc Ir and H from H₂ gas": {"HSE06": 0.05, "r²SCAN+rVV10": 0.28, "rev-vdW-DF2": 0.38}, "S-rich, with Ir from fcc Ir and H from H₂ gas": {"HSE06": -1.39, "r²SCAN+rVV10": -0.82, "rev-vdW-DF2": -0.61}}, "energy_to_part_it_into_its_two_neutral_defects_eV": {"HSE06": 1.46, "r²SCAN+rVV10": 1.21, "rev-vdW-DF2": 1.17}, "charge_with_the_Fermi_level_at_mid_gap": {"HSE06": "0", "screened hybrid": "0", "r²SCAN+rVV10": "0", "rev-vdW-DF2": "0"}, "charges_stable_within_the_gap": {"HSE06": [1, 0, -1], "screened hybrid": [1, 0, -1]}, "charge_transition_levels": [{"transition": "(+1/0)", "from_the_vacuum_eV": {"HSE06": -6.95, "screened hybrid": -6.86, "r²SCAN+rVV10": -6.72, "rev-vdW-DF2": -6.67, "r²SCAN+rVV10 with spin–orbit coupling": -6.65}, "above_the_valence_band_eV": {"HSE06": 0.07, "screened hybrid": 0.41, "r²SCAN+rVV10": -0.04, "rev-vdW-DF2": -0.11, "r²SCAN+rVV10 with spin–orbit coupling": -0.05}, "below_the_conduction_band_eV": {"HSE06": 2.62, "screened hybrid": 2.75, "r²SCAN+rVV10": 2.11, "rev-vdW-DF2": 1.87, "r²SCAN+rVV10 with spin–orbit coupling": 2.07}}, {"transition": "(0/-1)", "from_the_vacuum_eV": {"HSE06": -4.61, "screened hybrid": -4.68, "r²SCAN+rVV10": -4.65, "rev-vdW-DF2": -4.68, "r²SCAN+rVV10 with spin–orbit coupling": -4.62}, "above_the_valence_band_eV": {"HSE06": 2.4, "screened hybrid": 2.58, "r²SCAN+rVV10": 2.03, "rev-vdW-DF2": 1.89, "r²SCAN+rVV10 with spin–orbit coupling": 1.98}, "below_the_conduction_band_eV": {"HSE06": 0.28, "screened hybrid": 0.58, "r²SCAN+rVV10": 0.03, "rev-vdW-DF2": -0.13, "r²SCAN+rVV10 with spin–orbit coupling": 0.04}}], "agreement_of_the_methods": "HSE06, r²SCAN+rVV10 and rev-vdW-DF2 agree on the sign of the formation energy from the elements, and span 0.33 eV, or 87% of the largest. HSE06, screened hybrid, r²SCAN+rVV10 and rev-vdW-DF2 agree on its charge at mid-gap. From the vacuum, the 4 functionals' (+1/0) levels span 0.28 eV, or 10% of HSE06's gap. From the vacuum, the 4 functionals' (0/-1) levels span 0.07 eV, or 3% of HSE06's gap.", "states": [{"charge": 1, "method": "HSE06", "net_spin_μB": 1, "structure": "One Ir lies 0.11 Å along the normal and 0.07 Å sideways from a site of Pt, with 6 S at 2.31 (×2), 2.35 (×2), 2.41 and 2.43 Å. One H lies 1.28 Å beyond the sheet's outer plane of atoms, in line with a site of S along the normal, with 1 S at 1.35 Å. The Ir and the H are 3.29 Å apart.", "largest_moments_μB": ["Ir 0.42", "S 0.14", "S 0.10", "S 0.06"], "Bader_charges_e": ["Ir +0.69", "H +0.08"], "one_electron_levels_in_the_gap_eV": {"HSE06": ["2.59: up, empty, 58% on S, 39% on Pt", "0.71: down, empty, 51% on S, 35% on Ir, 14% on Pt", "2.60: down, empty, 58% on S, 39% on Pt"], "r²SCAN+rVV10 with spin–orbit coupling": ["0.10: filled", "0.27: empty", "1.90 (×2): empty", "1.96 (×2): empty"]}, "charge_correction_eV": 0.85, "nearest_atoms": ["Ir 0.97 0.56 0.15", "H -0.97 -0.56 2.56", "S -0.84 -0.50 1.21", "S 0.91 -1.49 -1.15", "S 2.72 -0.49 1.25", "S -0.82 1.49 -1.17", "S 0.97 2.58 1.29", "S 2.67 1.53 -1.14", "Pt -2.63 0.52 0.06", "Pt -0.84 -2.57 0.08", "Pt 2.71 3.59 0.04", "Pt 4.47 0.52 0.03", "Pt -0.83 3.56 0.04", "Pt 2.69 -2.55 0.04", "S -4.40 -0.50 1.27", "S -2.62 -3.59 1.28"]}, {"charge": 0, "method": "HSE06", "net_spin_μB": 0, "structure": "One Ir lies on a site of Pt, with 6 S at 2.31, 2.34, 2.36 (×2) and 2.40 (×2) Å. One H lies 1.22 Å beyond the sheet's outer plane of atoms, in line with a site of S along the normal, with 1 S at 1.35 Å. The Ir and the H are 3.25 Å apart.", "Bader_charges_e": ["Ir +0.60", "H +0.05"], "one_electron_levels_in_the_gap_eV": {"HSE06": ["0.13: filled, 64% on S, 18% on Ir, 18% on Pt", "0.18: filled, 63% on S, 21% on Ir, 16% on Pt", "0.24: filled, 55% on S, 28% on Ir, 18% on Pt", "2.64: empty, 58% on S, 39% on Pt"], "r²SCAN+rVV10 with spin–orbit coupling": ["0.12 (×2): filled", "0.17 (×2): filled", "0.44 (×2): filled", "1.94 (×2): empty"]}, "nearest_atoms": ["Ir 0.94 0.54 0.04", "H -0.94 -0.54 2.46", "S -0.84 -0.48 1.11", "S 2.66 1.54 -1.20", "S 0.92 -1.51 -1.19", "S -0.85 1.56 -1.19", "S 0.93 2.58 1.24", "S 2.70 -0.49 1.24", "Pt -0.85 -2.56 0.03", "Pt -2.65 0.54 0.03", "Pt 2.68 3.58 0.00", "Pt 4.44 0.53 0.00", "Pt -0.85 3.59 0.03", "Pt 2.68 -2.53 0.03", "S -2.64 -3.57 1.25", "S -4.41 -0.50 1.25"]}, {"charge": -1, "method": "HSE06", "net_spin_μB": 1, "structure": "One Ir lies 0.06 Å along the normal from a site of Pt, with 6 S at 2.37 (×5) and 2.38 Å. One H lies 1.11 Å beyond the sheet's outer plane of atoms, leaning from its nearest atom, with 1 S at 1.36 Å. Of the host's atoms, these have drawn apart: Pt–S from 2.38 to 2.90 Å. The Ir and the H are 2.93 Å apart.", "largest_moments_μB": ["Pt 0.41", "S 0.35"], "Bader_charges_e": ["Ir +0.61", "H -0.01"], "one_electron_levels_in_the_gap_eV": {"HSE06": ["0.05 (×2): up, filled, 76% on S, 20% on Pt", "0.29: up, filled, 55% on S, 28% on Ir, 16% on Pt", "0.36: up, filled, 63% on S, 22% on Ir, 14% on Pt", "0.41: up, filled, 51% on S, 31% on Ir, 18% on Pt", "0.90: up, filled, 58% on S, 37% on Pt", "0.05: down, filled, 78% on S, 18% on Pt", "0.09: down, filled, 72% on S, 22% on Pt, 5% on Ir", "0.30: down, filled, 55% on S, 29% on Ir, 16% on Pt", "0.38: down, filled, 61% on S, 24% on Ir, 15% on Pt", "0.42: down, filled, 51% on S, 30% on Ir, 19% on Pt", "2.43: down, empty, 54% on S, 42% on Pt"], "r²SCAN+rVV10 with spin–orbit coupling": ["0.06 (×2): filled", "0.16 (×2): filled", "0.27 (×2): filled", "0.31 (×2): filled", "0.62 (×2): filled", "0.94: filled", "1.73: empty"]}, "charge_correction_eV": 0.78, "nearest_atoms": ["Ir 0.32 0.86 0.14", "H -0.32 -0.86 2.43", "S -1.20 -0.30 1.56", "S -1.44 1.85 -1.11", "S 2.01 1.89 -1.14", "S 0.31 -1.17 -1.08", "S 2.11 -0.15 1.29", "S 0.28 2.94 1.29", "S 0.34 -3.24 1.31", "Pt -1.43 -2.20 0.15", "Pt 3.82 0.88 0.03", "Pt -1.48 3.92 0.04", "Pt 2.08 -2.19 0.08", "Pt 2.04 3.93 0.05", "Pt -3.30 0.93 -0.03"], "next_states_found": [{"higher_by_eV": {"HSE06": 0.14}, "net_spin_μB": 1, "structure": "One Ir lies 0.08 Å along the normal and 0.05 Å sideways from a site of Pt, with 6 S at 2.37 Å. One H lies 0.42 Å beyond the sheet's outer plane of atoms, leaning from its nearest atom, with 1 S at 1.36 Å. Of the host's atoms, these have drawn apart: Pt–S from 2.38 to 3.15 Å. The sheet bends by 0.1 Å across the cell. The Ir and the H are 3.07 Å apart."}]}], "lowest_neutral_shapes_of_the_search": [{"method": "r²SCAN+rVV10, roughly, in the small cell", "above_the_lowest_eV": 0.0, "net_spin_μB": 0, "structure": "One Ir lies on a site of Pt, with 6 S at 2.32, 2.34, 2.37 (×2) and 2.41 (×2) Å. One H lies 1.24 Å beyond the sheet's outer plane of atoms, in line with a site of S along the normal, with 1 S at 1.36 Å. The Ir and the H are 3.26 Å apart."}, {"method": "r²SCAN+rVV10, roughly, in the small cell", "above_the_lowest_eV": 0.47, "net_spin_μB": 0, "structure": "One Ir lies on a site of Pt, with 1 H at 1.87 Å and 6 S at 2.29, 2.37 (×2), 2.39 (×2) and 2.80 Å. One H lies 1.58 Å along the normal and 0.91 Å sideways from a site of Pt, with 1 S at 1.42 Å and 1 Ir at 1.87 Å. The Ir and the H are 1.87 Å apart."}, {"method": "r²SCAN+rVV10, roughly, in the small cell", "above_the_lowest_eV": 0.51, "net_spin_μB": 0, "structure": "One Ir lies 0.21 Å along the normal from a site of Pt, with 1 H at 1.55 Å and 6 S at 2.41 Å. One H lies 1.76 Å along the normal from a site of Pt, with 1 Ir at 1.55 Å. The Ir and the H are 1.55 Å apart."}, {"method": "r²SCAN+rVV10, roughly, in the small cell", "above_the_lowest_eV": 0.6, "net_spin_μB": 0, "structure": "One Ir lies on a site of Pt, with 6 S at 2.34 (×2), 2.37, 2.39 (×2) and 2.43 Å. One H lies 0.70 Å beyond the sheet's outer plane of atoms, leaning from its nearest atom, with 1 S at 1.36 Å. Of the host's atoms, these have drawn apart: Pt–S from 2.39 to 2.90 Å. The Ir and the H are 3.33 Å apart."}], "run_times": ["r²SCAN+rVV10 single point in our DFT code (36 atoms): 13 s on 4 vCPUs (AMD EPYC).", "r²SCAN+rVV10 rough relaxations of the search, up to eight in turn, in our DFT code, 19 runs (37 atoms): 81 to 1,519 s each on 4 vCPUs (AMD EPYC 9755).", "relaxations with a learned potential, and not DFT (37 atoms): 6 s on one shared H100.", "r²SCAN+rVV10 single point in our DFT code, 7 runs (75 to 76 atoms): 23 to 151 s each on 16 vCPUs (AMD EPYC, AMD EPYC 9755, Intel Xeon 6975P-C).", "r²SCAN+rVV10 relaxation in our DFT code, 10 runs (76 atoms): 101 to 436 s each on 16 vCPUs (AMD EPYC 9755, Intel Xeon 6975P-C).", "HSE06 single point in our DFT code (75 atoms): 15 s on one H200.", "HSE06 relaxation in our DFT code, 14 runs (76 atoms): 13 to 31 s each on one H100.", "HSE06 search for a lower electronic state in our DFT code, 7 runs (76 atoms): 26 to 56 s each on one H100.", "r²SCAN+rVV10 search for a lower electronic state in our DFT code, 7 runs (76 atoms): 202 to 641 s each on 16 vCPUs (AMD EPYC 9755).", "screened hybrid single point in our DFT code (75 atoms): 20 s on one H200.", "screened hybrid single point with a search for a lower electronic state in our DFT code, 5 runs (76 atoms): 30 to 69 s each on one H100.", "rev-vdW-DF2 single point in our DFT code (75 atoms): 38 s on 16 vCPUs (AMD EPYC).", "rev-vdW-DF2 relaxation with a search for a lower electronic state in our DFT code, 5 runs (76 atoms): 103 to 303 s each on 16 vCPUs (AMD EPYC 9755).", "r²SCAN+rVV10 spin–orbit single point in our DFT code (75 atoms): 12 s on one H200.", "r²SCAN+rVV10 spin–orbit single point with a search for a lower electronic state in our DFT code, 5 runs (76 atoms): 18 to 29 s each on one H100."]}